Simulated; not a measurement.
{"formula": "ZrIrSi", "space_group": "Pnma", "property": "phonon-limited electrical resistivity", "method": {"name": "Harmonic phonons and their coupling to the electrons by linear response in r²SCAN, without spin–orbit coupling, and then the Boltzmann equation, whose result our own script scales to the converged plasma energy", "program": "dft", "known_error": "In our tests it gave 0.35 to 1.6 times the measured resistivities of 37 compounds, and typically 0.85 times."}, "notes": ["The mesh of phonons stands for a supercell 12 Å wide. The electrons' smearing of 0.4 eV, with which the phonons were calculated, can hide a weak charge-density wave. For the sums over the Fermi surface, the phonons and their coupling were interpolated onto a much denser mesh.", "The resistivity that is given without an axis is the inverse of the conductivity's mean over directions, the mean free path is a mean too, and the plasma energy a root mean square.", "Spin–orbit coupling is left out, which may matter with Ir.", "In our tests on 20 superconductors, λ in r²SCAN was typically 1.5 times the value inferred from experiment."], "caution": "Some of these results are doubtful; see the notes after them.", "values": {"resistivity_300K_microohm_cm": 98, "resistivity_by_axis_300K_microohm_cm": {"a": 130, "b": 100, "c": 75}, "resistivity_rise_300K_percent_per_K": 0.37, "resistivity_77K_microohm_cm": 16, "resistivity_of_8nm_wire_along_best_of_three_axes_300K_microohm_cm": 88, "current_weighted_mean_free_path_300K_nm": 2.0, "drude_lifetime_300K_fs": 5.9, "electronic_thermal_conductivity_by_wiedemann_franz_300K_W_per_m_K": 7.5, "plasma_energy_eV": 2.9, "plasma_energy_by_axis_eV": {"a": 2.4, "b": 2.9, "c": 3.4}, "root_mean_square_fermi_speed_1e6_m_per_s": 0.31, "states_of_both_spins_at_fermi_level_per_eV_per_atom": 0.56, "electron_phonon_coupling_lambda": 0.69, "transport_electron_phonon_coupling": 0.73, "phonon_energy_below_which_half_of_the_transport_coupling_lies_meV": 14, "phonon_energy_below_which_half_of_the_resistivity_at_77K_lies_meV": 13}, "structure": {"cell": {"a": 6.565, "b": 3.964, "c": 7.395}, "sites": [["Zr", "4c", 0.0169, 0.25, 0.1825], ["Ir", "4c", 0.1511, 0.25, 0.566], ["Si", "4c", 0.2795, 0.25, 0.8826]], "relaxed_in": "r²SCAN", "starting_structure": "a calculated one from the Materials Project"}, "ground_state": {"method": "r²SCAN", "program": "dft", "energy_above_hull_meV_per_atom": 0, "magnetic_order": "none"}, "notes_on_the_results": {"notes": ["In μΩ cm, the resistivity is 1207 times the transport coupling, λ_tr, over the square of the plasma energy in eV, times 0.95 for how fully 300 K excites the phonons, and times 1.00 for the rest: the current favours the states that scatter least, and the bands change within kT of the Fermi level. The rise with temperature and the value at 77 K are by Ziman's formula, which at 77 K lay 10 to 80% above the full Boltzmann equation in our tests.", "The mean free path is so short that a real crystal's resistivity would begin to saturate, below the value given. The wire is a square one along c, the best of three directions at right angles, whose walls scatter every electron diffusely. Wires in other directions may differ: in our two tests on cubic metals, they gave up to 7% more in NiAl, and about twice as much in ReO₃.", "The mean free path isn't scaled to the converged plasma energy, and its convergence with the mesh for the Fermi surface wasn't checked. With an eighth of the points on the mesh for the Fermi surface, the resistivity comes out within 1%, and the wire's differs by under 1%. The full mesh's density of states is within 3% of the converged one. The phonons' own mesh wasn't refined. At q = (0, 0, 0.5), q = (0, 0.5, 0), q = (0, 0.5, 0.5), q = (0.5, 0, 0.5), q = (0.5, 0.5, 0) and q = (0.5, 0.5, 0.5) in the reciprocal axes of the cell that is given, where a distortion would double the primitive cell, the phonons are merely interpolated, so an instability there could be missed."]}, "run_times": {"this_property": ["r²SCAN single point, 2 runs (12 atoms): 6 s (54 k-points) and 30 s (450 k-points) on 4 vCPUs (Intel Xeon).", "r²SCAN relaxation (12 atoms, 224 k-points, 5 steps): 35 s on 4 vCPUs (Intel Xeon 6975P-C).", "r²SCAN DFPT electron–phonon coupling with its ground state, Boltzmann resistivity and Eliashberg equations (12 atoms, 324 k-points, 12-point q-mesh, 6,144-point fine k- and q-mesh): 18 min on 60 vCPUs (AMD EPYC).", "Together these used 18 vCPU-hours."]}}